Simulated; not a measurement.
{"formula": "Mg6CuAg5", "space_group": "Cmmm", "property": "Bader charges", "method": {"name": "r²SCAN, with Bader's analysis of the density", "program": "our DFT code", "known_error": "In our tests on over 100 crystals, our DFT code's and VASP's mean charges of an element differed by 0.01 e in the median, and by about 0.3 e at most, in perchlorates, where our DFT code's match a calculation with all the electrons."}, "notes": ["Sites are numbered by element in the order of the structure's list, and are given only where an element's atoms differ by 0.05 e or more.", "A Bader charge is not an oxidation state: in a salt it's usually smaller, and in an alloy it also counts how the atoms share the space.", "Our own script averages the atoms' charges, and gives any maximum of the density on a bond between two like atoms of a non-metal or metalloid to those atoms.", "Electrons between the atoms, as in an electride, count as an atom's unless the density has a maximum there."], "structure": {"cell": {"a": 4.637, "b": 13.913, "c": 6.537}, "sites": [["Mg", "4k", 0, 0, 0.242], ["Mg", "8n", 0, 0.3374, 0.2458], ["Cu", "2b", 0.5, 0, 0], ["Ag", "2c", 0.5, 0, 0.5], ["Ag", "4i", 0, 0.1686, 0], ["Ag", "4j", 0, 0.1686, 0.5]], "relaxed_in": "r²SCAN", "starting_structure": "a calculated one from the Alexandria database"}, "values": {"mean_charges_e": {"Mg": 1.55, "Cu": -1.5, "Ag": -1.56}, "charges_of_unlike_sites_e": {"Ag1": -1.63, "Ag2": -1.63, "Ag3": -1.47}, "mean_basin_volumes_Å3": {"Mg": 6.2, "Cu": 26.1, "Ag": 29.5}}, "ground_state": {"method": "r²SCAN", "program": "our DFT code", "energy_above_hull_meV_per_atom": 15, "magnetic_order": "none"}, "notes_on_the_results": {"notes": ["The remaining notes are on the crystal's structure and ground state.", "The crystal's relaxation began in space group P2/m with 12 atoms in the primitive cell, and ended within 0.03 Å of the higher symmetry of space group Cmmm."]}, "run_times": {"this_property": ["Our DFT code, r²SCAN single point with Bader charges (12 atoms, 440 k-points): 23 s on 16 vCPUs (AMD EPYC)."]}}